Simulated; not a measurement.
{"material": "amorphous SiO₂/largely crystalline HfO₂ with an oxide layer of 75% Gd and 25% Mg", "family": "dipole layers between amorphous silica and largely crystalline hafnia", "design": {"dopant": "Gd", "codopant": "Mg", "share": 25}, "added_cations_1e14_per_cm2": {"Gd": 5.44, "Mg": 1.81}, "method": "Learned potentials made this structure. NEP89 quenched the two films, and PET-MAD relaxed them, and then, with every mass set to 25 u, melted the middle of the stack at 5000 K, held it at 3200 K for 4.5 ps, cooled it to 1400 K in 9 ps and then to 100 K, and relaxed it. r²SCAN in VASP at 420 eV (PAW, Γ point, dipole correction) then relaxed it for up to 12 steps, towards 0.12 eV/Å. Atoms tagged 0 stayed where the potentials put them, and those tagged 2 moved as one body. A threshold shift is the vacuum step of a blank, which is the same stack with a layer of HfO₂, less this stack's. The learned potential is poor for open 4f shells, so it melted Y in place of Gd, and only the DFT relaxation tells the two apart. There Gd is trivalent, with its 4f electrons held in the core, so their levels are left out of the gap. Our DFT code has no PAW file of Eu, Gd or Yb with 4f in the core, so VASP calculated these cells. The undoped ones are our DFT code's.", "check_against_measurements": "This method missed its check: for six elements, differences between mean shifts were 0.32 V off, where 0.25 was allowed and predicting no change gives 0.44. That supports a large change's direction, and not its size. The other quantities are unchecked. Measured with Gd alone, in other stacks: about −0.35 V from a cap of unknown dose, though +0.11 V without the gate's silicon overlayer (Caraveo-Frescas et al., Applied Physics Letters, 2012).", "limits": "There is no silicon channel, gate metal or fixed charge, and the layer was put at the interface by hand. The potentials have no explicit long-range electrostatics. PET-MAD's energies favour large dipoles more than r²SCAN's do, so it probably exaggerates differences between layers. The slab's free faces can set its gap. The melt's height is fixed by an assumed volume for each oxide, which the added thickness mostly repeats.", "note": "This is one small glass. Its step scatters from glass to glass by 0.6 to 1.2 V, depending on the layer, so only the mean of many is a prediction. A state's shares are of its weight inside VASP's PAW spheres, and another division would give other shares.", "zero_of_the_shifts": "The blank only adds HfO₂ to HfO₂, which should shift nothing, yet its vacuum step lies 0.26 ± 0.05 V from that of the stack with no layer, for an unknown cause. So the zero of these shifts is unsure by about that much, and those from the blank were mostly more negative than the measured ones.", "threshold_shift_of_all_cells_V": {"mean": -0.456, "standard_error": 0.075, "cells": 126, "mean_from_the_stack_with_no_layer": -0.186}, "r2SCAN": {"vacuum_step_hafnia_less_silica_eV": -1.338, "slab_gap_eV": 4.28, "highest_filled_state_shares": {"O": 0.97, "Si": 0.01, "Hf": 0.01, "Gd": 0.02, "Mg": 0.0}, "lowest_empty_state_shares": {"O": 0.13, "Si": 0.0, "Hf": 0.8, "Gd": 0.06, "Mg": 0.0}, "threshold_shift_V": 0.043, "largest_force_left_eV_per_angstrom": 0.085, "dopants": {"Gd": {"effective_coordination_number": 5.48, "oxygen_bond_angstrom": 2.303, "share_of_its_oxygens_on_Si": 0.34, "share_of_its_oxygens_on_Hf": 0.69}, "Mg": {"effective_coordination_number": 3.81, "oxygen_bond_angstrom": 2.049, "share_of_its_oxygens_on_Si": 0.5, "share_of_its_oxygens_on_Hf": 0.75}}, "Si_O_Si_bridges": 42, "oxygens_on_one_Si": 12, "O_O_bonds": 0}, "structure_from_the_learned_potentials": {"cell_angstrom": [10.5, 10.5, 29.0], "elements": "O O Si O O O O Si O O O Si O O O Si O Si Si O O O O O O O Si O Si Si O O O Si O O Si O Si O Si O O O O Si O O Si O Si O O O O Si O O Si O O Si Si O O Si Si O Si Si O O O O Hf O O O O O O O O O Hf Hf O Hf Hf O O Hf O Hf O O O Hf O Hf Hf O O O O O O Hf Hf O O O Hf Hf O O Hf O Hf O O Hf O O O Hf O O O O Hf Hf O Hf O O O Hf O O O O Hf Hf Gd Gd O Gd O O O O Gd Gd Mg Mg Gd O O O O O O", "tags": "1000100110000110010010110010011010101111100110011111001110000100111100112212111222122212111221121121212122212211121212112222122111122211211121211111111111111111111", "positions_angstrom": [[6.476, 8.892, 10.03], [10.329, 9.98, 5.536], [3.38, 1.358, 6.239], [6.757, 5.049, 8.433], [0.412, 9.98, 10.227], [6.169, 8.656, 5.736], [4.841, 9.188, 7.918], [3.879, 8.469, 12.139], [7.739, 3.564, 17.772], [3.032, 5.545, 5.311], [8.821, 7.913, 5.612], [7.364, 7.682, 6.28], [7.902, 3.769, 6.464], [8.619, 7.246, 10.217], [3.27, 2.058, 10.559], [0.332, 0.782, 6.355], [10.494, 8.426, 7.645], [4.226, 2.038, 9.239], [10.331, 9.633, 8.734], [9.469, 2.91, 8.46], [6.04, 2.246, 16.34], [4.723, 3.605, 9.06], [5.242, 5.546, 10.662], [5.259, 0.76, 9.537], [10.488, 4.592, 6.756], [1.016, 7.548, 5.346], [10.176, 3.565, 9.804], [3.54, 8.05, 5.974], [9.413, 3.357, 6.9], [4.404, 5.44, 12.037], [9.368, 4.68, 10.732], [0.295, 0.471, 7.958], [6.897, 3.488, 10.653], [10.304, 8.426, 6.014], [3.459, 6.832, 12.087], [1.853, 0.997, 5.919], [1.854, 0.226, 13.379], [10.324, 6.693, 12.252], [3.71, 2.418, 12.098], [7.687, 3.87, 13.802], [10.234, 0.699, 11.168], [9.912, 2.078, 6.032], [6.963, 6.157, 5.976], [5.45, 5.421, 13.333], [0.903, 4.502, 9.232], [3.625, 4.202, 6.077], [1.872, 6.428, 7.477], [2.554, 9.237, 12.861], [7.837, 8.363, 9.331], [4.063, 9.098, 10.647], [5.994, 4.391, 9.725], [0.465, 0.364, 12.597], [3.558, 1.579, 7.846], [3.666, 2.724, 5.388], [5.181, 1.984, 12.469], [5.128, 9.63, 9.483], [5.122, 8.552, 13.181], [4.324, 0.111, 5.772], [2.386, 6.914, 5.993], [5.187, 4.408, 6.445], [7.48, 7.823, 7.879], [9.104, 6.174, 11.356], [4.714, 9.126, 6.317], [2.556, 3.998, 7.301], [2.713, 1.566, 13.092], [7.09, 5.329, 13.62], [1.103, 3.806, 15.962], [3.504, 4.09, 12.252], [6.7, 4.818, 6.822], [1.29, 4.928, 7.713], [7.744, 6.222, 12.373], [8.746, 9.648, 9.045], [6.426, 5.759, 23.624], [1.176, 8.513, 21.864], [0.241, 6.487, 16.896], [1.168, 5.786, 21.672], [7.341, 6.347, 14.851], [0.734, 4.432, 17.486], [4.273, 1.322, 18.39], [4.68, 8.515, 21.852], [4.679, 0.54, 21.667], [6.427, 0.509, 23.62], [4.698, 4.603, 17.882], [2.924, 5.761, 23.618], [9.929, 9.633, 22.161], [8.175, 1.796, 23.257], [2.366, 6.612, 17.327], [8.175, 7.045, 23.254], [0.8, 0.49, 19.539], [3.024, 4.698, 20.011], [6.864, 1.613, 19.329], [4.676, 1.798, 23.251], [4.675, 3.264, 21.862], [4.8, 9.959, 19.119], [8.536, 0.514, 16.785], [9.926, 8.198, 23.689], [6.712, 6.698, 18.838], [8.044, 10.445, 18.796], [6.424, 8.201, 23.676], [4.974, 5.843, 19.484], [4.676, 7.05, 23.246], [1.537, 0.049, 14.967], [6.424, 2.95, 23.685], [6.18, 10.035, 17.658], [1.172, 3.261, 21.861], [9.923, 5.756, 23.624], [8.182, 8.51, 21.864], [2.291, 8.225, 18.525], [9.921, 4.38, 22.154], [9.923, 2.948, 23.682], [6.695, 8.792, 15.325], [8.849, 6.093, 17.211], [8.251, 3.106, 19.582], [2.923, 4.381, 22.154], [4.061, 7.663, 19.324], [2.93, 8.2, 23.675], [6.581, 0.336, 15.755], [9.93, 0.508, 23.633], [4.502, 8.55, 15.465], [3.192, 7.246, 14.791], [2.924, 2.95, 23.681], [2.929, 9.633, 22.15], [8.182, 0.534, 21.676], [4.677, 5.785, 21.669], [1.658, 2.202, 19.008], [1.174, 1.797, 23.253], [2.931, 0.509, 23.618], [6.37, 4.207, 20.011], [4.57, 0.093, 15.298], [6.537, 9.529, 20.057], [5.654, 2.82, 18.17], [6.426, 4.382, 22.156], [8.173, 3.257, 21.861], [1.173, 7.047, 23.253], [9.874, 4.35, 20.027], [5.207, 6.986, 16.53], [8.174, 5.784, 21.672], [1.29, 4.048, 19.38], [2.691, 9.816, 19.915], [3.574, 9.264, 17.277], [1.172, 0.538, 21.672], [9.751, 9.569, 20.005], [6.433, 9.633, 22.151], [7.225, 7.242, 16.872], [2.942, 0.941, 16.555], [7.281, 2.095, 12.267], [8.383, 8.574, 17.925], [8.328, 2.806, 15.743], [8.668, 0.667, 11.423], [1.105, 10.073, 17.77], [9.503, 1.526, 19.248], [2.623, 3.245, 16.042], [1.244, 7.204, 13.77], [8.818, 7.302, 19.662], [10.377, 9.943, 16.168], [6.944, 7.939, 13.563], [3.657, 5.456, 16.066], [0.15, 7.989, 15.552], [10.472, 2.796, 15.539], [0.107, 2.265, 10.693], [1.129, 5.301, 15.202], [0.41, 7.273, 18.772], [7.635, 1.198, 14.338]]}, "structure_after_r2SCAN": {"cell_angstrom": [10.5, 10.5, 29.0], "elements": "O O Si O O O O Si O O O Si O O O Si O Si Si O O O O O O O Si O Si Si O O O Si O O Si O Si O Si O O O O Si O O Si O Si O O O O Si O O Si O O Si Si O O Si Si O Si Si O O O O Hf O O O O O O O O O Hf Hf O Hf Hf O O Hf O Hf O O O Hf O Hf Hf O O O O O O Hf Hf O O O Hf Hf O O Hf O Hf O O Hf O O O Hf O O O O Hf Hf O Hf O O O Hf O O O O Hf Hf Gd Gd O Gd O O O O Gd Gd Mg Mg Gd O O O O O O", "tags": "1000100110000110010010110010011010101111100110011111001110000100111100112212111222122212111221121121212122212211121212112222122111122211211121211111111111111111111", "positions_angstrom": [[6.503, 8.946, 10.019], [10.329, 9.98, 5.536], [3.38, 1.358, 6.239], [6.757, 5.049, 8.433], [0.428, 9.938, 10.215], [6.169, 8.656, 5.736], [4.841, 9.188, 7.918], [3.918, 8.526, 12.019], [7.976, 3.621, 17.452], [3.032, 5.545, 5.311], [8.821, 7.913, 5.612], [7.364, 7.682, 6.28], [7.902, 3.769, 6.464], [8.676, 7.304, 10.132], [3.211, 2.08, 10.505], [0.332, 0.782, 6.355], [10.494, 8.426, 7.645], [4.217, 2.051, 9.229], [10.331, 9.633, 8.734], [9.469, 2.91, 8.46], [6.253, 2.29, 16.058], [4.723, 3.605, 9.06], [5.205, 5.611, 10.585], [5.285, 0.803, 9.529], [10.488, 4.592, 6.756], [1.016, 7.548, 5.346], [10.186, 3.553, 9.791], [3.54, 8.05, 5.974], [9.413, 3.357, 6.9], [4.367, 5.502, 11.953], [9.359, 4.683, 10.659], [0.295, 0.471, 7.958], [6.909, 3.596, 10.631], [10.304, 8.426, 6.014], [3.442, 6.899, 11.979], [1.853, 0.997, 5.919], [1.882, 0.273, 13.272], [10.286, 6.699, 12.161], [3.656, 2.498, 12.029], [7.686, 3.881, 13.586], [10.227, 0.666, 11.132], [9.912, 2.078, 6.032], [6.963, 6.157, 5.976], [5.421, 5.465, 13.259], [0.923, 4.482, 9.228], [3.625, 4.202, 6.077], [1.872, 6.428, 7.477], [2.624, 9.342, 12.7], [7.85, 8.416, 9.298], [4.049, 9.122, 10.52], [5.968, 4.436, 9.704], [0.454, 0.351, 12.558], [3.558, 1.579, 7.846], [3.666, 2.724, 5.388], [5.134, 2.08, 12.372], [5.156, 9.67, 9.445], [5.228, 8.59, 12.961], [4.324, 0.111, 5.772], [2.386, 6.914, 5.993], [5.187, 4.408, 6.445], [7.48, 7.823, 7.879], [9.094, 6.182, 11.241], [4.714, 9.126, 6.317], [2.556, 3.998, 7.301], [2.665, 1.663, 13.025], [7.091, 5.34, 13.444], [1.346, 3.874, 15.593], [3.449, 4.17, 12.163], [6.7, 4.818, 6.822], [1.29, 4.928, 7.713], [7.683, 6.238, 12.172], [8.737, 9.705, 8.968], [6.698, 5.794, 23.234], [1.448, 8.548, 21.474], [0.461, 6.504, 16.636], [1.44, 5.821, 21.282], [7.46, 6.356, 14.644], [0.952, 4.45, 17.139], [4.548, 1.403, 18.124], [4.952, 8.55, 21.462], [4.951, 0.575, 21.277], [6.699, 0.544, 23.23], [4.953, 4.659, 17.53], [3.196, 5.796, 23.228], [10.201, 9.668, 21.771], [8.447, 1.831, 22.867], [2.571, 6.664, 17.001], [8.447, 7.08, 22.864], [1.047, 0.513, 19.187], [3.276, 4.671, 19.635], [7.133, 1.677, 19.007], [4.948, 1.833, 22.86], [4.947, 3.299, 21.471], [5.026, 10.057, 18.811], [8.747, 0.597, 16.515], [10.198, 8.233, 23.299], [6.916, 6.779, 18.514], [8.28, 10.504, 18.504], [6.696, 8.236, 23.286], [5.21, 5.886, 19.122], [4.948, 7.085, 22.855], [1.648, 0.038, 14.849], [6.696, 2.985, 23.295], [6.405, 10.088, 17.361], [1.444, 3.296, 21.471], [10.195, 5.791, 23.234], [8.454, 8.545, 21.474], [2.525, 8.24, 18.224], [10.193, 4.415, 21.764], [10.195, 2.983, 23.292], [6.902, 8.855, 15.036], [9.062, 6.175, 16.997], [8.527, 3.141, 19.233], [3.195, 4.416, 21.764], [4.244, 7.64, 19.03], [3.202, 8.235, 23.285], [6.77, 0.392, 15.495], [10.202, 0.543, 23.243], [4.687, 8.642, 15.252], [3.342, 7.415, 14.578], [3.196, 2.984, 23.291], [3.201, 9.668, 21.76], [8.454, 0.569, 21.286], [4.949, 5.82, 21.278], [1.914, 2.184, 18.521], [1.446, 1.832, 22.863], [3.203, 0.544, 23.228], [6.63, 4.26, 19.65], [4.768, 0.166, 15.038], [6.789, 9.574, 19.708], [5.915, 2.901, 17.869], [6.698, 4.417, 21.765], [8.445, 3.292, 21.471], [1.445, 7.082, 22.863], [10.164, 4.357, 19.658], [5.418, 7.08, 16.272], [8.446, 5.82, 21.282], [1.558, 4.01, 19.005], [2.957, 9.872, 19.582], [3.823, 9.34, 17.046], [1.444, 0.573, 21.282], [10.013, 9.629, 19.654], [6.705, 9.668, 21.76], [7.436, 7.322, 16.579], [3.123, 1.052, 16.315], [7.255, 2.052, 12.095], [8.606, 8.668, 17.587], [8.583, 2.83, 15.442], [8.66, 0.562, 11.307], [1.322, 10.034, 17.493], [9.777, 1.579, 18.916], [2.869, 3.335, 15.695], [1.34, 7.295, 13.537], [9.039, 7.315, 19.315], [10.498, 9.918, 15.974], [7.063, 7.975, 13.294], [3.913, 5.514, 15.685], [0.253, 8.002, 15.33], [10.736, 2.867, 15.119], [0.083, 2.247, 10.687], [1.35, 5.382, 14.879], [0.647, 7.303, 18.472], [7.85, 1.201, 14.085]]}, "run_times": ["melt and quench of 2 cells with the learned potential PET-MAD, 64 runs (163 atoms): 2,871 to 4,697 s each on 4 vCPUs (AMD EPYC).", "r²SCAN relaxation in VASP, 126 runs (163 atoms): 988 to 4,144 s each on 16 vCPUs (AMD EPYC, Intel Xeon).", "HSE06 single point in VASP, 4 runs (163 atoms): 1,244 to 1,640 s each on 16 vCPUs (AMD EPYC, Intel Xeon)."]}